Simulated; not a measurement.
{"formula": "Y6MnBi2", "space_group": "P-62m", "property": "electric field gradients and quadrupole couplings", "method": {"name": "r²SCAN+rVV10", "program": "dft", "known_error": "In our tests on 74 crystals, none a known magnet or with a U, 83 quadrupole couplings lay typically 10% from the measured ones, but small ones can be far off, and in four salts with nearly degenerate d orbitals Fe's Mössbauer splittings were mostly 1.6 to 3 times too large."}, "notes": ["The gradients are for atoms at rest. Vzz is the tensor's principal value of largest size. A coupling is the size of eQVzz/h, for the isotope's tabulated quadrupole moment Q (Stone, IAEA, INDC(NDS)-0833, 2021, and for Bi arXiv:2503.19488). A site's number counts its element's sites in the structure's order. The gradients are calculated with harder PAW data than usual, which can change the gradients at elements other than Bi by about a tenth.", "Spin–orbit coupling is left out, which can move the gradients at and beside Bi. In our tests it moved some heavy elements' by next to nothing, and Bi's in Bi₂Se₃ by over half.", "The gradients are those of the magnetic state, whose order, uneven filling of the orbitals or slight distortion can give a site a gradient or an asymmetry that the structure's symmetry forbids. Where it makes a site's atoms differ, the largest is given. An NQR line leaves out the hyperfine field of that order, which would split it.", "The remaining notes are on the crystal's structure and ground state.", "r²SCAN+rVV10 can give a metal moments that are too large, or that the real one lacks, and can choose the wrong order."], "caution": "Some of these results are doubtful; see the notes after them.", "values": {"sites": {"Y1": {"Vzz_1e21_V_per_m2": -4.65, "asymmetry": 0.22}, "Y2": {"Vzz_1e21_V_per_m2": 2.05, "asymmetry": 0.14}, "Mn": {"Vzz_1e21_V_per_m2": -0.02}, "Bi": {"Vzz_1e21_V_per_m2": 2.11, "asymmetry": 0.0, "Vzz_axis": "along c", "isotope": "209Bi", "quadrupole_coupling_size_MHz": 21.5, "highest_NQR_line_MHz": 3.59}}}, "structure": {"cell": {"a": 8.248, "c": 4.405}, "sites": [["Y", "3f", 0.4025, 0, 0], ["Y", "3g", 0.7614, 0, 0.5], ["Mn", "1a", 0, 0, 0], ["Bi", "2d", "1/3", "2/3", 0.5]], "relaxed_in": "r²SCAN+rVV10", "starting_structure": "a calculated one from the Materials Project"}, "ground_state": {"method": "r²SCAN+rVV10", "program": "dft", "energy_above_hull_meV_per_atom": 0, "magnetic_order": "ferrimagnetic"}, "notes_on_the_results": {"notes": ["By Löwdin's projections, Bi's p orbital along the axis of Vzz holds 1.32 electrons, and the two across it 1.32 each on average. These counts move charge from anions to cations, so they compare only between sites with like neighbours, and to about 0.03 electron. In our tests an imbalance of under 0.2 electron followed the gradient poorly.", "At Y1, Y2 and Mn, a coarser mesh of k-points may change the gradient by up to a quarter, or by 0.04 × 10²¹ V/m² where it is small.", "At Mn the asymmetry comes out as 0.00, and 55Mn's coupling and highest NQR line as 0.128 and 0.038 MHz. Only Vzz is given as a value, and it shows only that the gradient is near zero, since in a metal so small a one may be mostly the k-mesh's noise."]}, "run_times": {"this_property": ["r²SCAN+rVV10 single point with electric field gradients, 2 runs (9 atoms, spin-polarised, 800 eV cutoff): 3.3 min (960 k-points) and 5.6 min (1,900 k-points) on 16 vCPUs (AMD EPYC).", "r²SCAN+rVV10 single point (9 atoms, 396 k-points, spin-polarised): 44 s on 16 vCPUs (AMD EPYC).", "Together these used 2.6 vCPU-hours."]}}